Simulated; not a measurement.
{"material": "amorphous Ta₉₁Y₉ oxide", "family": "amorphous high-κ oxides", "design": {"base": "Ta", "second": "Y", "second_percent": 9, "third": null, "third_percent": 0, "fourth": null, "fourth_percent": 0, "nitrogen": 0}, "nominal_atomic_percent": {"O": 70.67, "Ta": 26.69, "Y": 2.64}, "method": "One cell of this glass, which learned potentials quenched from the melt and DFT then relaxed. One cell's values scatter about the glass's. Springs kept the hot anions from pairing. So fast a quench leaves more disorder than a real glass has, and the composition may really crystallise or unmix. VASP then calculated the cells in r²SCAN+rVV10 at one k-point, without spin. A cell counts as relaxed if no force is over 0.15 eV/Å. A learned potential proposes how the ions follow a strain or a field, and directions in which it slides are pinned. That can leave one cell's modulus a fifth too high. The moduli are Voigt's averages, an upper bound. Neighbours are counted within 1.32 times the cation's usual distance to its three nearest anions, and their means are over the cations. The mean bond length averages each kind of bond's median. The formation energy is from the elements' crystals and molecules, whose runs had their own cutoff and k-meshes, with no correction. The electrons' responses are plain r²SCAN's. The spectrum is of independent electrons on a finer mesh, with the empty bands raised by HSE06's shift. Tauc's line is fitted where α is 30,000 to 200,000 per cm, and no gap is given where it ends well below the cells' lowest transitions. The index is at 633 nm, from ε∞ in a finite field, with that spectrum's dispersion.", "check_against_measurements": {"summary": "Against measurements on dense films and bulk glasses of oxides and oxynitrides, this method's mean error, and its root-mean-square error in a change, were: density 1% low and 5% (45 cases); Young's modulus 18% low and 21% (29 cases); index 1% high and 3% (34 cases); dielectric constant κ 3% low and 37% (76 cases); Tauc gap 13% low and 23% (31 cases, and 1 with no value). Over amorphous materials of all sorts, they were 1% high and 2% for 50 bond lengths, and 1% high and 13% for 53 coordination numbers. No formation energy or thermal conductivity was compared.", "properties": {"density": {"bar": "met", "least_change_taken_as_resolved": "12%"}, "Young's modulus": {"bar": "missed, with an error in a change of 21% (23% among films), against a bar of 11% and 64% for predicting no change", "least_change_taken_as_resolved": "26%"}, "refractive index": {"bar": "missed, with an error in a change of 4.1% among films, against a bar of 3.5% and 19% for predicting no change", "least_change_taken_as_resolved": "7%"}, "dielectric constant κ": {"bar": "missed, with an error in a change of 37% (45% among films), against a bar of 15% and 90% for predicting no change", "least_change_taken_as_resolved": "57%"}, "Tauc gap": {"bar": "missed, with an error in a change of 23%, against a bar of 9% and 39% for predicting no change", "least_change_taken_as_resolved": "26%"}, "mean bond length": {"bar": "missed, with an error in a change of 2.7% among films, against a bar of 2% and 22% for predicting no change", "least_change_taken_as_resolved": "4%"}, "mean coordination number": {"bar": "missed, with an error in a change of 13% (15% among films), against a bar of 10% and 69% for predicting no change", "least_change_taken_as_resolved": "17%"}}}, "atoms_in_the_cell": {"O": 72, "Ta": 27, "Y": 3}, "density_g_per_cm3": 7.405, "youngs_modulus_gpa": 86.47, "mean_coordination": 5.8, "mean_bond_length_angstrom": 1.999, "formation_energy_ev_per_atom": -3.105, "static_dielectric_constant": 18.176, "refractive_index": 2.098, "tauc_gap_ev": 4.656, "bulk_modulus_gpa": 77.74, "shear_modulus_gpa": 32.888, "electronic_dielectric_constant": 4.223, "hse06_gap_between_levels_at_gamma_ev": 4.772, "failures": [], "structure_from_the_learned_potential": {"cubic_cell_side_angstrom": 11.258, "positions_angstrom": {"O": [[6.304, 9.939, 1.532], [10.333, 10.011, 8.571], [3.86, 6.233, 6.37], [5.514, 8.141, 5.032], [0.324, 7.869, 3.265], [7.935, 9.679, 6.376], [7.69, 1.34, 5.052], [10.869, 5.907, 9.663], [6.664, 4.313, 6.31], [9.36, 2.161, 1.825], [2.397, 5.924, 9.965], [6.459, 7.399, 1.077], [0.396, 8.684, 6.798], [3.821, 0.334, 1.222], [0.592, 0.799, 8.987], [2.971, 1.598, 7.748], [0.005, 10.635, 3.03], [9.978, 2.52, 6.671], [4.012, 8.916, 0.043], [1.93, 1.028, 11.123], [8.732, 3.794, 4.577], [9.998, 1.544, 4.082], [6.531, 8.442, 10.077], [2.683, 8.447, 4.946], [8.264, 0.603, 7.815], [10.87, 0.541, 0.675], [4.81, 6.916, 9.54], [9.11, 7.625, 7.983], [5.952, 10.889, 9.488], [6.181, 4.346, 10.179], [7.091, 2.089, 11.045], [2.127, 11.12, 5.909], [6.898, 1.152, 2.464], [4.686, 2.731, 1.736], [5.23, 5.544, 4.234], [4.019, 7.174, 2.616], [5.381, 5.321, 0.812], [9.792, 8.422, 5.075], [10.373, 10.835, 6.001], [1.792, 5.436, 7.443], [7.083, 5.827, 8.551], [10.577, 5.579, 4.339], [9.702, 5.239, 7.1], [1.513, 1.865, 2.38], [1.053, 9.99, 10.262], [6.274, 10.574, 4.19], [10.265, 9.314, 0.212], [2.514, 5.631, 4.32], [3.591, 2.584, 10.474], [3.03, 8.252, 8.378], [6.434, 2.331, 8.454], [4.339, 4.577, 8.183], [8.313, 6.683, 10.585], [9.425, 7.77, 2.013], [6.79, 3.638, 3.066], [8.841, 4.091, 9.546], [2.11, 4.047, 0.849], [1.194, 3.601, 9.455], [7.947, 6.436, 4.162], [4.244, 9.692, 2.914], [3.56, 3.037, 5.669], [0.631, 6.679, 0.709], [10.766, 3.883, 0.264], [3.43, 10.519, 9.505], [1.738, 9.35, 1.381], [8.454, 10.673, 10.385], [5.032, 0.036, 6.405], [4.144, 0.966, 4.028], [9.44, 1.547, 10.02], [7.964, 4.233, 0.936], [5.412, 8.989, 7.535], [0.854, 3.778, 5.59]], "Ta": [[11.067, 1.101, 2.469], [0.988, 5.058, 10.865], [2.074, 2.003, 9.329], [9.781, 9.056, 7.025], [9.712, 7.129, 3.789], [6.148, 3.649, 0.822], [6.143, 9.717, 5.842], [9.133, 0.953, 6.212], [9.147, 3.106, 11.131], [2.62, 10.432, 0.029], [10.432, 11.021, 10.256], [5.253, 0.083, 2.729], [9.17, 5.927, 8.954], [2.971, 2.36, 1.025], [10.269, 4.202, 5.718], [8.168, 2.201, 3.381], [6.363, 6.36, 10.574], [3.873, 7.139, 4.555], [3.57, 1.06, 5.886], [3.239, 6.359, 8.313], [4.942, 8.478, 1.642], [7.31, 0.861, 9.507], [0.153, 8.307, 1.415], [2.551, 4.627, 5.848], [4.911, 9.101, 9.272], [6.123, 4.157, 8.173], [6.868, 4.918, 4.522]], "Y": [[0.838, 9.538, 4.754], [8.049, 8.885, 0.422], [1.571, 10.075, 8.08]]}}, "structure_relaxed_by_dft": {"cubic_cell_side_angstrom": 11.223, "positions_angstrom": {"O": [[6.261, 9.902, 1.513], [10.282, 9.993, 8.539], [3.891, 6.259, 6.367], [5.522, 8.12, 4.97], [0.36, 7.798, 3.276], [7.988, 9.763, 6.276], [7.612, 1.316, 5.043], [10.827, 5.891, 9.639], [6.625, 4.305, 6.302], [9.351, 2.172, 1.844], [2.4, 5.979, 9.96], [6.432, 7.365, 1.091], [0.434, 8.65, 6.802], [3.82, 0.347, 1.187], [0.566, 0.842, 8.985], [2.949, 1.57, 7.714], [11.145, 10.493, 2.961], [9.89, 2.467, 6.626], [3.986, 8.887, 0.007], [1.901, 1.058, 11.108], [8.703, 3.754, 4.558], [9.925, 1.442, 4.093], [6.507, 8.412, 10.074], [2.701, 8.43, 4.938], [8.23, 0.608, 7.811], [10.843, 0.555, 0.674], [4.806, 6.907, 9.47], [9.056, 7.608, 7.962], [5.923, 10.852, 9.46], [6.115, 4.331, 10.144], [7.043, 2.101, 11.026], [2.107, 11.097, 5.848], [6.874, 1.146, 2.417], [4.659, 2.722, 1.767], [5.225, 5.535, 4.2], [3.941, 7.136, 2.578], [5.349, 5.31, 0.812], [9.79, 8.321, 5.09], [10.412, 10.778, 5.984], [1.76, 5.517, 7.423], [7.049, 5.797, 8.524], [10.575, 5.466, 4.288], [9.685, 5.21, 7.077], [1.505, 1.8, 2.41], [1.048, 9.985, 10.214], [6.241, 10.546, 4.145], [10.247, 9.304, 0.203], [2.511, 5.591, 4.357], [3.595, 2.581, 10.465], [3.056, 8.304, 8.338], [6.382, 2.315, 8.425], [4.233, 4.535, 8.115], [8.287, 6.649, 10.564], [9.407, 7.766, 2.026], [6.765, 3.616, 3.04], [8.809, 4.068, 9.517], [2.099, 4.059, 0.873], [1.224, 3.634, 9.428], [7.952, 6.395, 4.166], [4.198, 9.663, 2.878], [3.599, 3.017, 5.643], [0.634, 6.698, 0.713], [10.737, 3.907, 0.276], [3.43, 10.537, 9.459], [1.763, 9.351, 1.381], [8.411, 10.637, 10.365], [5.016, 0.001, 6.368], [4.123, 0.952, 3.994], [9.375, 1.545, 10.006], [7.934, 4.257, 0.931], [5.516, 8.933, 7.508], [0.895, 3.729, 5.681]], "Ta": [[11.013, 1.044, 2.469], [0.987, 5.09, 10.839], [2.085, 2.022, 9.309], [9.778, 9.009, 6.991], [9.731, 7.05, 3.772], [6.116, 3.631, 0.84], [6.152, 9.689, 5.8], [9.082, 0.87, 6.164], [9.118, 3.116, 11.128], [2.618, 10.422, 0.011], [10.393, 10.995, 10.212], [5.23, 0.085, 2.679], [9.125, 5.897, 8.911], [2.936, 2.368, 1.053], [10.268, 4.143, 5.717], [8.126, 2.173, 3.388], [6.345, 6.344, 10.541], [3.872, 7.106, 4.524], [3.565, 1.055, 5.845], [3.223, 6.397, 8.29], [4.897, 8.43, 1.62], [7.292, 0.87, 9.488], [0.161, 8.325, 1.443], [2.597, 4.618, 5.903], [4.913, 9.093, 9.224], [6.046, 4.132, 8.154], [6.86, 4.89, 4.512]], "Y": [[0.845, 9.491, 4.735], [8.028, 8.858, 0.443], [1.567, 10.11, 8.037]]}}, "run_times": ["melt and quench on the learned potential PET-MAD-S 1.6 (with VASP's single points, to correct its pressure), 6 runs (102 to 103 atoms): 6,411 to 10,492 s each on 4 vCPUs (AMD EPYC).", "r²SCAN+rVV10 relaxation in VASP, 6 runs (102 to 103 atoms): 381 to 3,103 s each on 16 vCPUs (AMD EPYC, Intel Xeon).", "r²SCAN response to a field in VASP, 4 runs (102 to 103 atoms): 2,335 to 4,666 s each on 16 vCPUs (AMD EPYC).", "r²SCAN+rVV10 force constants in VASP, 4 runs (102 to 103 atoms): 524 to 835 s each on 16 vCPUs (AMD EPYC, Intel Xeon).", "r²SCAN+rVV10 elastic constants in VASP, 6 runs (102 to 103 atoms): 1,132 to 2,086 s each on 16 vCPUs (AMD EPYC, Intel Xeon).", "HSE06 levels in VASP, 4 runs (102 to 103 atoms): 269 to 408 s each on 16 vCPUs (AMD EPYC, Intel Xeon).", "r²SCAN optical spectrum in VASP, 4 runs (102 to 103 atoms): 913 to 1,246 s each on 16 vCPUs (AMD EPYC)."]}